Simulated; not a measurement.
{"material": "amorphous Si₆₅P₂₇Mg₈ oxide", "family": "silicate glasses and oxynitrides", "design": {"base": "Si", "second": "P", "second_percent": 27, "third": "Mg", "third_percent": 8, "fourth": null, "fourth_percent": 0, "nitrogen": 0}, "nominal_atomic_percent": {"Mg": 2.62, "O": 67.27, "P": 8.84, "Si": 21.28}, "method": "One cell of this glass, which learned potentials quenched from the melt and DFT then relaxed. One cell's values scatter about the glass's. Springs kept the hot anions from pairing. So fast a quench leaves more disorder than a real glass has, and the composition may really crystallise or unmix. VASP then calculated the cells in r²SCAN+rVV10 at one k-point, without spin. A cell counts as relaxed if no force is over 0.15 eV/Å. A learned potential proposes how the ions follow a strain or a field, and directions in which it slides are pinned. That can leave one cell's modulus a fifth too high. The moduli are Voigt's averages, an upper bound. Neighbours are counted within 1.32 times the cation's usual distance to its three nearest anions, and their means are over the cations. The mean bond length averages each kind of bond's median. The formation energy is from the elements' crystals and molecules, whose runs had their own cutoff and k-meshes, with no correction. The electrons' responses are plain r²SCAN's. The spectrum is of independent electrons on a finer mesh, with the empty bands raised by HSE06's shift. Tauc's line is fitted where α is 30,000 to 200,000 per cm, and no gap is given where it ends well below the cells' lowest transitions. The index is at 633 nm, from ε∞ in a finite field, with that spectrum's dispersion.", "check_against_measurements": {"summary": "Against measurements on dense films and bulk glasses of oxides and oxynitrides, this method's mean error, and its root-mean-square error in a change, were: density 1% low and 5% (45 cases); Young's modulus 18% low and 21% (29 cases); index 1% high and 3% (34 cases); dielectric constant κ 3% low and 37% (76 cases); Tauc gap 13% low and 23% (31 cases, and 1 with no value). Over amorphous materials of all sorts, they were 1% high and 2% for 50 bond lengths, and 1% high and 13% for 53 coordination numbers. No formation energy or thermal conductivity was compared.", "properties": {"density": {"bar": "met", "least_change_taken_as_resolved": "12%"}, "Young's modulus": {"bar": "missed, with an error in a change of 21% (23% among films), against a bar of 11% and 64% for predicting no change", "least_change_taken_as_resolved": "26%"}, "refractive index": {"bar": "missed, with an error in a change of 4.1% among films, against a bar of 3.5% and 19% for predicting no change", "least_change_taken_as_resolved": "7%"}, "dielectric constant κ": {"bar": "missed, with an error in a change of 37% (45% among films), against a bar of 15% and 90% for predicting no change", "least_change_taken_as_resolved": "57%"}, "Tauc gap": {"bar": "missed, with an error in a change of 23%, against a bar of 9% and 39% for predicting no change", "least_change_taken_as_resolved": "26%"}, "mean bond length": {"bar": "missed, with an error in a change of 2.7% among films, against a bar of 2% and 22% for predicting no change", "least_change_taken_as_resolved": "4%"}, "mean coordination number": {"bar": "missed, with an error in a change of 13% (15% among films), against a bar of 10% and 69% for predicting no change", "least_change_taken_as_resolved": "17%"}}}, "atoms_in_the_cell": {"Mg": 3, "O": 65, "P": 8, "Si": 21}, "density_g_per_cm3": 2.366, "youngs_modulus_gpa": 68.032, "mean_coordination": 4.062, "mean_bond_length_angstrom": 1.637, "formation_energy_ev_per_atom": -2.789, "static_dielectric_constant": 4.406, "refractive_index": 1.493, "tauc_gap_ev": 7.208, "bulk_modulus_gpa": 40.213, "shear_modulus_gpa": 27.927, "electronic_dielectric_constant": 2.203, "hse06_gap_between_levels_at_gamma_ev": 5.161, "failures": [], "structure_from_the_learned_potential": {"cubic_cell_side_angstrom": 11.103, "positions_angstrom": {"Mg": [[9.292, 10.027, 6.628], [10.374, 7.361, 9.879], [5.645, 5.611, 0.962]], "O": [[2.116, 9.077, 8.38], [10.309, 9.343, 10.216], [10.554, 4.95, 2.475], [1.223, 9.583, 1.622], [2.529, 6.911, 6.799], [7.999, 3.361, 10.735], [9.234, 3.536, 6.365], [4.713, 5.123, 10.553], [7.762, 2.481, 8.214], [7.312, 10.133, 5.847], [2.683, 10.696, 6.704], [0.617, 4.349, 7.092], [10.944, 2.95, 0.887], [0.653, 6.88, 8.689], [6.359, 3.683, 1.491], [7.008, 2.152, 5.629], [8.455, 5.992, 4.758], [9.71, 0.206, 5.071], [1.147, 2.627, 9.788], [0.183, 7.268, 2.512], [6.694, 4.393, 6.759], [8.45, 7.93, 9.594], [4.492, 1.262, 5.705], [1.856, 8.618, 3.946], [2.959, 4.638, 8.589], [6.048, 7.228, 1.741], [1.478, 0.333, 8.674], [3.537, 10.403, 4.318], [9.169, 8.187, 5.95], [1.933, 1.376, 4.902], [3.586, 1.65, 9.675], [9.609, 6.033, 7.035], [6.261, 8.879, 3.886], [7.218, 6.835, 6.823], [5.552, 0.299, 10.611], [3.029, 4.622, 5.977], [6.076, 9.928, 1.524], [1.795, 1.017, 2.391], [8.677, 10.225, 8.441], [5.095, 5.996, 5.714], [0.564, 0.529, 0.13], [4.025, 8.665, 2.67], [1.765, 5.504, 1.729], [11.07, 2.671, 3.566], [4.316, 2.064, 1.13], [9.773, 1.739, 9.887], [10.568, 9.451, 3.669], [8.261, 10.123, 3.416], [10.889, 6.186, 0.286], [5.342, 5.909, 8.174], [3.902, 8.014, 5.143], [8.714, 3.102, 2.252], [10.056, 0.499, 2.489], [2.379, 2.467, 7.44], [3.094, 10.972, 0.466], [2.922, 6.044, 4.005], [3.297, 7.073, 9.312], [6.226, 0.271, 3.965], [7.967, 10.142, 10.807], [7.311, 1.189, 1.129], [9.687, 4.169, 8.845], [0.223, 10.039, 6.963], [2.366, 3.427, 3.318], [4.226, 4.606, 2.191], [5.251, 2.604, 3.616]], "P": [[9.719, 10.795, 3.671], [3.369, 8.881, 4.051], [8.698, 6.785, 5.968], [8.878, 9.398, 9.688], [7.047, 10.106, 4.405], [6.088, 5.801, 6.858], [1.497, 10.271, 7.652], [0.265, 5.979, 1.66]], "Si": [[2.22, 4.091, 7.251], [3.129, 0.452, 5.433], [1.634, 11.074, 1.164], [4.149, 0.964, 11.02], [2.059, 7.413, 8.294], [10.296, 3.32, 2.312], [8.794, 2.924, 9.392], [2.194, 1.793, 8.888], [5.685, 8.603, 2.343], [7.658, 2.753, 1.086], [2.774, 4.915, 2.89], [4.96, 3.128, 2.13], [7.717, 3.103, 6.711], [6.785, 10.895, 0.44], [5.767, 1.606, 4.775], [0.649, 8.773, 2.863], [4.054, 5.647, 9.249], [1.47, 2.093, 3.535], [3.409, 6.243, 5.591], [10.144, 4.532, 7.316], [0.026, 1.941, 10.739]]}}, "structure_relaxed_by_dft": {"cubic_cell_side_angstrom": 11.103, "positions_angstrom": {"Mg": [[9.297, 10.021, 6.618], [10.373, 7.345, 9.895], [5.662, 5.597, 0.974]], "O": [[2.085, 9.073, 8.38], [10.316, 9.33, 10.235], [10.554, 4.945, 2.482], [1.229, 9.57, 1.615], [2.536, 6.919, 6.798], [8.005, 3.36, 10.742], [9.234, 3.536, 6.362], [4.728, 5.136, 10.552], [7.757, 2.484, 8.215], [7.326, 10.146, 5.84], [2.678, 10.683, 6.708], [0.616, 4.353, 7.09], [10.939, 2.947, 0.895], [0.638, 6.868, 8.681], [6.354, 3.674, 1.49], [6.999, 2.176, 5.621], [8.431, 6.0, 4.752], [9.718, 0.203, 5.06], [1.146, 2.63, 9.79], [0.195, 7.256, 2.52], [6.699, 4.408, 6.786], [8.459, 7.925, 9.593], [4.494, 1.255, 5.714], [1.862, 8.627, 3.941], [2.968, 4.642, 8.585], [6.061, 7.22, 1.76], [1.481, 0.332, 8.675], [3.547, 10.396, 4.328], [9.17, 8.185, 5.933], [1.928, 1.361, 4.906], [3.586, 1.648, 9.671], [9.594, 6.034, 7.017], [6.256, 8.899, 3.891], [7.215, 6.845, 6.818], [5.562, 0.306, 10.604], [3.028, 4.625, 5.974], [6.082, 9.924, 1.519], [1.794, 0.997, 2.399], [8.709, 10.212, 8.441], [5.102, 5.99, 5.705], [0.569, 0.529, 0.131], [4.028, 8.668, 2.673], [1.755, 5.488, 1.73], [11.068, 2.666, 3.58], [4.307, 2.061, 1.124], [9.775, 1.741, 9.884], [10.561, 9.455, 3.647], [8.259, 10.13, 3.413], [10.886, 6.181, 0.3], [5.329, 5.938, 8.161], [3.904, 8.009, 5.134], [8.706, 3.103, 2.265], [10.047, 0.509, 2.485], [2.378, 2.468, 7.438], [3.1, 10.964, 0.462], [2.916, 6.037, 4.002], [3.285, 7.078, 9.313], [6.23, 0.283, 3.962], [7.971, 10.137, 10.796], [7.317, 1.181, 1.133], [9.681, 4.176, 8.842], [0.221, 10.063, 6.958], [2.372, 3.41, 3.308], [4.22, 4.606, 2.175], [5.23, 2.605, 3.614]], "P": [[9.716, 10.798, 3.661], [3.372, 8.883, 4.05], [8.685, 6.791, 5.959], [8.892, 9.392, 9.691], [7.048, 10.121, 4.402], [6.085, 5.811, 6.858], [1.491, 10.273, 7.655], [0.263, 5.97, 1.669]], "Si": [[2.221, 4.094, 7.251], [3.129, 0.447, 5.444], [1.64, 11.064, 1.161], [4.153, 0.96, 11.015], [2.047, 7.409, 8.291], [10.29, 3.311, 2.325], [8.792, 2.927, 9.393], [2.192, 1.796, 8.888], [5.69, 8.604, 2.347], [7.658, 2.748, 1.094], [2.772, 4.904, 2.889], [4.95, 3.126, 2.124], [7.713, 3.112, 6.712], [6.792, 10.891, 0.434], [5.76, 1.614, 4.775], [0.649, 8.767, 2.86], [4.057, 5.659, 9.25], [1.468, 2.081, 3.538], [3.413, 6.247, 5.587], [10.143, 4.54, 7.311], [0.027, 1.942, 10.743]]}}, "run_times": ["melt and quench on the learned potential PET-MAD-S 1.6 (with VASP's single points, to correct its pressure), 6 runs (97 to 102 atoms): 6,211 to 7,775 s each on 4 vCPUs (AMD EPYC, Intel Xeon).", "r²SCAN+rVV10 relaxation in VASP, 6 runs (97 to 102 atoms): 186 to 697 s each on 16 vCPUs (AMD EPYC, Intel Xeon).", "r²SCAN response to a field in VASP, 4 runs (97 to 102 atoms): 1,165 to 2,266 s each on 16 vCPUs (AMD EPYC).", "r²SCAN response to a field in VASP (again, by damped steps, as the Born charges had missed their sum rule), 4 runs (97 to 102 atoms): 2,013 to 3,456 s each on 16 vCPUs (AMD EPYC).", "r²SCAN+rVV10 force constants in VASP, 4 runs (97 to 102 atoms): 545 to 1,335 s each on 16 vCPUs (AMD EPYC).", "r²SCAN+rVV10 elastic constants in VASP, 6 runs (97 to 102 atoms): 609 to 1,405 s each on 16 vCPUs (AMD EPYC, Intel Xeon).", "HSE06 levels in VASP, 4 runs (97 to 102 atoms): 115 to 172 s each on 16 vCPUs (AMD EPYC, Intel Xeon).", "r²SCAN optical spectrum in VASP, 4 runs (97 to 102 atoms): 496 to 571 s each on 16 vCPUs (AMD EPYC, Intel Xeon)."]}